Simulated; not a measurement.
{"what": "The least recoil energy that knocks H off a surface, as in sputtering and in the ion step of plasma atomic layer etching", "surface": "a rearranged form of amorphous InGaZnO₄ with OH", "kick": "It's given to the H atom, along the outward normal.", "series": "Other records change the material, its ending, the modifier, its coverage, the kicked atoms or the angle.", "method": "Born–Oppenheimer molecular dynamics in plane-wave PAW DFT, with r²SCAN in VASP, a cutoff of 400 eV and no dipole correction. It has Γ alone, Gaussian smearing of 0.08 eV, whose free energy it follows, and the PAW files Ga_d, H, In_d, O and Zn.", "search": "The kicked atoms are given one common velocity, and the rest start still, at 0 K. Velocity Verlet moves them on VASP's forces, with no thermostat and a time step that keeps each move under about 0.1 Å. As bonds stretch, the electrons are solved again from spin-polarised starts, and a lower state is taken. A trial near the threshold then goes back to about where that state became the lower. The energy that it still gains is added to the outward motion of the kicked atoms and their ligands. A trial ends once the leading atom has turned back, or has come clear, with whatever it carries, by 2.5 Å more than the covalent radii's sum and at least 4 Å, or by 0.8 Å less once it's over the whole slab and pulled by under 0.2 eV/Å. One that does neither in 1.6 ps or 700 steps, or that nears the slab's next image, counts as not leaving. One that is clear counts as leaving if it has energy to spare. That is its kinetic energy along the normal, less the binding that remains and the numerical drift of the total energy, of which a hot molecule, or one with atoms that weren't kicked, is charged only its rise's share. The binding comes from the slab and the fragment calculated apart, each neutral and as it stands. Kicks are tried until one that takes it off and one that doesn't lie within 6%. That assumes that a stronger kick never does less, which can fail where the atom runs into others or can take them with it. Where that seemed likely, a weaker kick was tried too.", "limits": "This is one site and one direction, and counts only the first flight. What leaves is taken to be neutral, and the electrons stay in their lowest state that was found. Their total spin is free to change, which a real flight may be too quick for, and would then cost more. There are no vibrations, which would spread the threshold, and no spin–orbit coupling, which would lower it for a heavy open-shell atom. It isn't the ion energy at which sputtering begins, since an ion passes on only part of its energy, and that has to be turned outwards.", "check_against_measurements": "Three thresholds in r²SCAN were checked against electron-beam damage. A threshold's largest part is the energy to free an atom, which was checked by 24 elements' cohesive energies, without zero-point or spin–orbit terms. In r²SCAN those are a mean of 0.36 eV (6%) off, and the differences between elements 0.51 eV (25%), of which 94% have the right sign. The three thresholds meet the marks that were set beforehand, and those differences miss theirs, of 20%. Neither check has a surface of this sort, so it's unchecked.", "slab": "Ga₁₂In₁₂Zn₁₂H₁₄O₅₅, over 116 Å². The slab was cut from a glass that the learned potential PET-MAD-S 1.6 quenched from the melt, and that r²SCAN+rVV10 relaxed to zero stress. Its lower part is held, and carries three split water molecules. That potential placed the water, and annealed the slab, and r²SCAN+rVV10 then chose among several forms. This is one patch of 1.2 nm² of one glass, whose sites differ from each other and from other patches'. All that, and any count in its name, describes the surface as it was first made. A further search with nothing added, on learned potentials and then in DFT, found a rearranged form, which is the start here. Its energy against the first, in eV a cell, is -0.44 in r²SCAN+rVV10, -0.20 in RPBE and -0.43 in rev-vdW-DF2. Back bonds broken: 3 Ga–O, 2 In–O and 1 Zn–O. New ones: 2 In–O, 1 Ga–O and 1 Zn–O. A real surface needn't have this form. Its lattice is r²SCAN+rVV10's, from our DFT code. Its free atoms were relaxed in r²SCAN in VASP, to a largest force of 0.02 eV/Å.", "threshold_in_r²SCAN": {"eV": 5.89, "between_eV": [5.734, 6.049], "found": "as the middle of those two kicks, to within 2.7%", "the_H_leaves_just_above_it_as": "H", "ratio_to_the_frozen_removal_energy": 1.15, "note": "After a kick of 5.734 eV, H turns back, with any bonds to the slab stretched far or broken. It then still has 0.5 eV of sideways motion, and wasn't followed further, so it might bounce off, and a kick under this threshold remove it in the end."}, "the_kicked_atoms": {"about": "In r²SCAN, before the kick. Bonds are judged by distance, up to 1.25 times the covalent radii's sum, but none is counted between a compound's cations, and only one for an H on a non-metal. Bader's charges scatter by about 0.1 e between like atoms.", "kicked_mass_Da": 1.0, "depth_of_the_H_under_the_highest_atom_Å": 0.0, "bonds_to_the_rest_Å": {"H–O": [0.96]}, "Bader_charges_e": {"the_kicked_H": 0.64, "mean_of_the_atoms_that_hold_it": {"O": -1.29}}, "the_slab's_gap_on_these_k_points_eV": 1.93}, "frozen_removal_energy": {"about": "The energy to take the kicked atoms far away with every atom frozen, theirs and the slab's, as single points on the r²SCAN structure. The slab and the free atoms are each neutral, and each the lowest that a few starting spins led to. The other methods start from r²SCAN's electronic states, and only rVV10 has long-range dispersion. Nothing relaxes, so it's more than a desorption energy.", "eV": {"r²SCAN": 5.12, "r²SCAN+rVV10": 5.15, "PBEsol": 5.37, "RPBE": 4.94, "HSE06": 5.18}, "the_methods": "agree that it costs energy", "spread_eV": 0.43, "spread_%_of_r²SCAN's": 8.4, "moments_in_r²SCAN_μB": {"free H": 1, "the slab that is left": 1.0}}, "trials_in_r²SCAN": [{"kick_eV": 5.734, "outcome": "the H turned back, while still moving fast sideways", "after_fs": 18, "steps_calculated": 39, "highest_rise_Å": 1.59, "gained_by_changes_of_spin_state_eV": 0.01, "drift_of_the_total_energy_%_of_the_kick": 0.4}, {"kick_eV": 6.049, "outcome": "H leaves", "after_fs": 22, "steps_calculated": 45, "highest_rise_Å": 2.43, "kinetic_energy_along_the_normal_eV": 0.13, "binding_that_remains_eV": 0.02, "spare_eV": 0.1, "gained_by_changes_of_spin_state_eV": 0.02, "drift_of_the_total_energy_%_of_the_kick": 0.3}, {"kick_eV": 7.474, "outcome": "H leaves", "after_fs": 12, "steps_calculated": 44, "highest_rise_Å": 2.68, "kinetic_energy_along_the_normal_eV": 1.86, "binding_that_remains_eV": 0.01, "spare_eV": 1.84, "gained_by_changes_of_spin_state_eV": 0.04, "drift_of_the_total_energy_%_of_the_kick": 0.2}], "the_slowest_flight_that_left": {"about": "In r²SCAN, after the kick of 6.049 eV. The rise, the kinetic energy and the pull are along the normal, for the centre of mass of the kicked atoms with any ligands that hung on them, less any that have broken away. Their moment is that within the PAW spheres, which hold only part of it.", "columns": ["fs", "rise_Å", "kinetic_energy_eV", "the_cell's_potential_energy_eV", "pull_back_eV_per_Å", "moment_μB"], "rows": [[1.67, 0.53, 4.16, 1.8, 5.28, 0.0], [3.85, 1.03, 1.68, 3.89, 4.33, 0.0], [7.53, 1.52, 0.49, 4.85, 1.49, 0.31], [15.1, 2.04, 0.17, 5.14, 0.15, 0.38]], "hardest_pull_eV_per_Å": 5.28, "at_a_rise_of_Å": 0.62, "as_H_comes_clear": {"angle_from_the_normal_deg": 65, "kinetic_energy_of_its_sideways_motion_eV": 0.64, "kinetic_energy_of_the_slab_eV": 0.07, "largest_move_of_an_atom_of_the_slab_Å": 0.22}}, "least_energy_of_a_particle_that_could_give_the_kick": {"about": "By the kinematics of one elastic head-on collision, from the r²SCAN threshold. They hold only for one direct hit from behind the atom, as by an electron that has crossed a thin foil, and aren't thresholds for a plasma's ions.", "an_ion_eV": {"He": 9.17, "Ne": 32.5, "Ar": 61.4, "Kr": 125.0, "Xe": 195.0}, "an_electron_keV": 2.7}, "tests_of_the_method": {"The frozen removal energy in r²SCAN on a shifted 2×2 mesh": {"eV": 5.13, "difference_eV": 0.0, "difference_%": 0.1}}, "structure": {"about": "In Å, with atoms counted from 0.", "cell": [[10.829, 0.0, 0.0], [0.318, 10.751, 0.0], [0.0, 0.0, 25.9]], "symbols": ["O", "O", "Zn", "Zn", "O", "In", "In", "O", "O", "O", "Zn", "O", "O", "In", "Ga", "Ga", "O", "O", "O", "O", "O", "Zn", "O", "In", "In", "O", "O", "O", "O", "In", "O", "In", "Zn", "O", "Ga", "Zn", "In", "O", "Zn", "O", "O", "H", "H", "O", "H", "H", "O", "H", "H", "In", "O", "O", "O", "O", "Ga", "O", "O", "Zn", "O", "O", "Ga", "O", "O", "O", "Ga", "Ga", "In", "Zn", "Zn", "In", "In", "Ga", "O", "O", "O", "Ga", "O", "O", "Zn", "Zn", "O", "O", "O", "O", "Ga", "Ga", "Ga", "O", "O", "O", "H", "O", "H", "O", "H", "O", "O", "O", "H", "H", "H", "O", "O", "H", "H"], "positions": [[8.868, 9.608, 3.05], [4.489, 2.702, 5.114], [3.717, 7.121, 3.902], [6.086, 3.032, 4.03], [6.423, 4.947, 3.963], [3.377, 4.463, 5.578], [2.622, 1.39, 5.402], [1.716, 3.176, 5.243], [3.888, 10.652, 4.162], [0.259, 7.92, 5.051], [0.766, 6.134, 4.088], [2.601, 5.678, 4.016], [10.501, 5.272, 5.447], [7.698, 0.346, 4.124], [4.83, 9.322, 5.173], [9.493, 8.29, 4.071], [5.386, 7.717, 4.442], [3.435, 8.628, 6.243], [8.09, 4.944, 6.619], [6.345, 10.305, 5.376], [8.415, 7.617, 5.45], [1.709, 9.127, 5.236], [9.246, 10.39, 5.787], [6.727, 6.307, 5.645], [10.23, 7.105, 6.838], [7.258, 2.042, 5.269], [2.184, 5.177, 7.183], [3.678, 0.929, 7.12], [9.913, 2.411, 6.734], [0.573, 3.853, 6.89], [4.987, 5.459, 6.582], [7.68, 9.351, 6.783], [4.381, 7.154, 7.381], [0.994, 0.127, 5.881], [10.218, 0.599, 6.681], [8.079, 2.971, 6.749], [5.629, 1.426, 6.6], [6.286, 7.765, 7.385], [2.419, 8.978, 7.968], [6.467, 2.804, 7.964], [10.09, 6.826, 2.95], [9.985, 6.903, 2.0], [9.552, 5.044, 5.396], [6.706, 1.677, 2.732], [6.159, 1.301, 2.038], [6.772, 5.285, 3.134], [2.513, 8.651, 3.381], [1.832, 8.44, 2.737], [3.297, 10.146, 3.561], [2.425, 5.419, 9.259], [0.553, 8.55, 7.806], [3.313, 7.399, 8.917], [10.417, 5.455, 8.233], [7.191, 5.736, 9.261], [10.279, 9.298, 9.115], [8.764, 8.286, 8.464], [6.599, 0.105, 8.017], [5.85, 4.64, 8.2], [2.86, 10.203, 9.408], [1.435, 2.176, 8.141], [2.867, 1.166, 8.752], [9.821, 0.312, 8.523], [3.538, 1.926, 10.292], [8.796, 3.019, 9.345], [8.824, 4.899, 8.959], [7.089, 7.561, 9.071], [7.331, 1.418, 9.422], [4.123, 8.656, 10.213], [9.445, 0.598, 12.021], [1.966, 2.465, 11.813], [10.669, 2.162, 9.433], [4.701, 3.299, 10.704], [8.26, 8.071, 11.881], [0.333, 1.186, 11.181], [10.267, 6.476, 12.799], [7.826, 3.718, 11.718], [7.907, 0.057, 10.924], [1.048, 3.897, 10.366], [10.247, 8.362, 12.334], [1.796, 10.187, 11.221], [6.45, 2.773, 10.915], [6.061, 8.579, 10.207], [9.217, 5.021, 10.933], [11.01, 9.125, 10.753], [8.455, 6.3, 12.262], [7.086, 9.451, 11.515], [0.239, 5.175, 11.623], [7.224, 5.091, 12.754], [9.815, -0.738, 13.386], [3.761, 3.611, 12.331], [3.694, 4.536, 12.601], [1.757, 6.204, 11.124], [2.026, 7.105, 11.421], [8.922, 2.467, 12.556], [9.743, 2.909, 12.854], [13.794, 8.586, 11.769], [0.592, 3.797, 12.971], [2.394, 0.601, 12.709], [3.344, 0.401, 12.735], [14.291, 8.76, 12.581], [0.716, 4.147, 13.863], [4.37, 4.637, 9.517], [5.787, 10.017, 12.669], [6.107, 10.72, 13.249], [-0.306, -0.507, 13.999]], "held_atoms": [0, 1, 2, 3, 4, 5, 6, 7, 8, 9, 10, 11, 12, 13, 14, 15, 16, 17, 18, 19, 20, 21, 22, 23, 24, 25, 26, 27, 28, 29, 30, 31, 32, 33, 34, 35, 36, 37, 38, 39, 40, 41, 42, 43, 44, 45, 46, 47, 48], "kicked_atoms": [104], "direction_of_the_kick": [0, 0, 1], "moves_of_over_0.2_Å_by_the_end_of_the_trial_at_6.049_eV": {"O 88": [0.13, 0.02, 0.18], "H 104": [-2.11, -0.58, 2.43]}}, "run_times": ["r²SCAN relaxation in VASP (105 atoms): 1,172 s on 32 vCPUs (AMD EPYC).", "single point in VASP (r²SCAN), 6 runs (104 to 105 atoms): 103 to 679 s each on 32 vCPUs (AMD EPYC, Intel Xeon).", "single points of a free atom or molecule in VASP, in several spin states (r²SCAN) (1 atoms): 19 s on 16 vCPUs (Intel Xeon).", "a leg of a r²SCAN trajectory in VASP, 4 runs (105 atoms): 692 to 4,921 s each on 32 vCPUs (AMD EPYC, Intel Xeon).", "single points in VASP (r²SCAN, r²SCAN+rVV10, PBEsol, RPBE), 2 runs (104 to 105 atoms): 203 to 445 s each on 32 vCPUs (AMD EPYC).", "single points of a free atom or molecule in VASP, in several spin states (r²SCAN, r²SCAN+rVV10, PBEsol, RPBE) (1 atoms): 44 s on 16 vCPUs (Intel Xeon).", "r²SCAN single point in VASP, with Bader's charges by critic2 (105 atoms): 168 s on 32 vCPUs (AMD EPYC).", "single points in VASP (r²SCAN, HSE06), 2 runs (104 to 105 atoms): 956 to 1,335 s each on 32 vCPUs (AMD EPYC).", "single points of a free atom or molecule in VASP, in several spin states (r²SCAN, HSE06) (1 atoms): 64 s on 16 vCPUs (AMD EPYC)."]}